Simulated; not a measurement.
{"title": "A matched pair for the selective deposition of HfO₂: HfCl₄, with Si(nPr)(OMe)₃ as the inhibitor, on H-terminated Si and on SiO₂", "precursor": "HfCl₄ [hafnium tetrachloride]", "inhibitor": "Si(nPr)(OMe)₃ [trimethoxy(propyl)silane]", "co-reactant": "H₂O [water]", "series": ["Selective deposition: HfCl₄ [hafnium tetrachloride], after Si(nPr)(OMe)₃ [trimethoxy(propyl)silane], on two surfaces. The first is each member in turn, and the second is amorphous SiO₂ with 4.1 OH per nm²", "Selective deposition: HfCl₄ [hafnium tetrachloride], after each inhibitor, on two surfaces. The first is Si(100)-(2×1), with one H on each dimer atom, and the second is amorphous SiO₂ with 4.1 OH per nm²"], "method": "Plane-wave PAW DFT, on periodic slabs. Learned potentials quenched any glass and proposed the poses and paths, and r²SCAN+rVV10 refined the lowest, so it gives the structures, bond lengths and charges. The other functionals' energies are single points on those structures, with hybrids only where the slab has a gap. A lower pose or path may exist, and only a few sorts of first reaction were searched. On a layer those were up to three sorts at what is left of the surface, and one attack on the inhibitor.", "known_errors": "Such calculations failed our test of whether they predict a measured selectivity. A kinetic rule, which we fixed beforehand, turned their energies into a call of growth on one surface, on the other, or with no selectivity. It was right for 22 of 50 published cases (44%), where always saying “no selectivity” is right for 25. Of the 25 selective cases it got 6 and had 3 backwards, and it called 9 of the other 25 selective. Where all the functionals agreed it was right for 19 of 38. On 24 further cases it got 11, as does that same guess. This tests the slabs, the energies and that rule together, and says nothing of any one energy's accuracy. The simpler comparisons of rates that are given here weren't tested themselves, and neither they nor the methods' agreement should be read as a forecast of whether or where a film grows. Each surface is one small, ideal patch, which is taken to stay as it is. A rate is that of the most reactive site that was found, however scarce, so a face with few such sites can seem as reactive as one with many. Steps, grain boundaries, dirt, later reactions, the precursor's decomposition in the gas and the growth of nuclei are left out, so a ratio of first steps' rates isn't a film's selectivity. This method's transition states missed our check against measurements: r²SCAN+rVV10 put 18 of 19, mostly of small molecules on silicon and metals, lower against the gas than experiments do, and was off by 0.38 eV on average (76% of their mean size, or 3.7 decades in a rate at 250 °C), and rev-vdW-DF2 by 0.30 eV (59%). A second check judged r²SCAN+rVV10's mean errors by pass marks that we fixed beforehand. Its measurements are mostly of small molecules, and its desorptions mostly of weakly bound ones, near 200 K. The 55 free-energy barriers to desorption from metals were 22% off, mostly too high, which passes, but is no better than guessing one value for all (rev-vdW-DF2 was 30% off, mostly too low, and misses). Without Au and Ag r²SCAN+rVV10's error is 32%, which would miss. The 31 on bare oxides and graphite were 18% off, which passes (rev-vdW-DF2 was 29% off, and misses). The 20 prefactors of desorption were 1.5 decades off, mostly too high, which only just passes, but is no better than guessing one value for all. The 16 free-energy barriers to a first reaction on metals were 26% off, mostly too low, which misses (rev-vdW-DF2 was 26% off, mostly too low, and misses). The 14 free-energy barriers to a layer's decomposition on metals were 51% off, mostly too high, which misses, and is no better than guessing one value for all (rev-vdW-DF2 was 50% off, and misses). The worst was four times too high, in a perfect layer that left its fragments no free site, and 3 more layers gave no value. The 10 chances that a precursor reacts at a collision were 4.2 decades off, too high in 8, which misses, and is no better than guessing one value for all (rev-vdW-DF2 was 4.0 decades off, too high in 8, and misses). About half of those references are our estimates from the dose that saturates a face, whereas the calculation is for its best site. The 12 chances that H₂ or CH₄ reacts at a collision with a metal were 1.6 decades off, too high in 12, which passes (rev-vdW-DF2 was 1.0 decades off, too high in 10, and passes). The 43 full layers' densities were 27% off, which misses. On metals the outcome was right for 42 of 43 molecules that react on heating, and 18 of 27 that leave whole, which misses. Another 5 of its slowest cases hadn't ended. No rate was checked for a precursor of Mo, Ru or Hf, on a native oxide, or for any precursor on a layer. Our H-terminated Si(100) is taken to keep all its H, but a dimer's loss of H₂ costs only 2.2 eV on average in r²SCAN+rVV10. So a hot face has some bare dimers, whose reactions are left out, and can outweigh those that are given. The SiO₂ slab isn't in its lowest form. The values here count from the slab as it was prepared, unless they say otherwise.", "definitions": "Energies are electronic ones, in eV, with no zero-point term. A binding energy, a top and a reaction energy count from the surface and the molecule apart, and are negative where they lie lower. A reaction's top is its highest saddle, or what stands in for one, and its products may lie higher still. Its barrier is that top above the whole molecule's bound state, as it's given. No barrier was searched between that state and the gas or a path's start, so the desorption barrier is taken as the binding's size. A reaction's values are those of the site where its path was followed, and its product may lie lower at another. A table of the fastest reaction's rates takes each method's own fastest at each temperature. But on a layer each reaction's way in from the gas was followed too, and gives the top where it's the harder step. A layer's loss counts from the intact layer, with any co-reactant apart. It's that of one of the better-held molecules, so a weaker one may go sooner, and the last ones later. A method that has no value for it is given r²SCAN+rVV10's in the fates. Those and the uptakes are a freshly dosed layer's, before any co-reactant. A star marks what is bound to the surface, and ·H a molecule or ligand that has taken up a hydrogen.", "rates": {"about": "Rates are by transition-state theory, from each named method's energies on r²SCAN+rVV10's structures, with a value for each temperature. The spread is the range of the methods' logarithms. rev-vdW-DF2 and optB88-vdW are close kin, so their agreement shows little. Gases are ideal, with their translation, rigid rotation, symmetry number and spin. Calculated vibrations are r²SCAN+rVV10's harmonic ones, of the whole molecule and of the surface's light atoms that it engages. A small imaginary one counts as real, and any under 50 cm⁻¹ is raised to that. Vibrations from the clean face are r²SCAN+rVV10's harmonic ones for the same sort of state without the inhibitor, so they leave out any entropy that crowding takes. Estimated vibrations come from a rule of ours, which turns a gas's rigid motions into soft vibrations and is fitted to calculated ones, so their prefactors are only typical ones. On 919 calculated states, most of them outside that fit, it misses the free energy's thermal part by 12% on average (about 13-fold in a rate at 280 °C), and by far more with bulky ligands, so it's shifted to match a like calculated state where there is one. Every site is taken to cover 0.2 nm², to match the calculated one, to ignore its neighbours and to trap each molecule that strikes it while it's empty. Desorption follows from that by detailed balance. “At once” marks a constant over kT/h, about 10¹³ s⁻¹, where this theory fails and no spread is given. A reaction's rate is how fast an unreacted site is converted for good, if that were its only reaction. A product can fall back until its by-product leaves, or until a further step uses it up, which is assumed to take a second. Only the time that a site spends unreacted is counted, so a rate can exceed that step's. A layer's group that leaves as a molecule counts as lost only once it's in the gas. The rate includes the wait for a molecule, so it can't exceed the collisions, and methods that all reach that limit may still differ on the barrier. Tunnelling, other conformers and a weakly bound molecule's free gliding are left out, so the spread isn't the whole error. These are single steps on an ideal face, and not rates of growth.", "celsius": [150, 250, 350], "pressures_Pa": {"precursor": 10, "inhibitor": 100, "co-reactant": 100}}, "surfaces": {"H-terminated Si": {"is": "Si(100)-(2×1), with one H on each dimer atom", "note": "This is the flat monohydride, whereas a wafer that was last cleaned in HF is rougher and richer in H.", "slab's_band_edges_from_the_vacuum_eV": {"r²SCAN+rVV10": {"highest_filled": -5.24, "lowest_empty": -3.56}, "HSE06-D3(BJ)": {"highest_filled": -5.49, "lowest_empty": -3.37}}}, "SiO₂": {"is": "amorphous SiO₂ with 4.1 OH per nm²", "note": "This is one patch of 1.5 nm² of one glass, whose sites differ from each other and from other patches'. It has strained small rings, and hollows about 5 Å deep.", "slab's_band_edges_from_the_vacuum_eV": {"r²SCAN+rVV10": {"highest_filled": -8.15, "lowest_empty": -1.93}, "HSE06-D3(BJ)": {"highest_filled": -9.09, "lowest_empty": -1.75}}}}, "precursor_on_the_clean_surfaces": {"H-terminated Si": {"cell": "1.18 nm², 80 atoms before the gas, 2×2 k-points and 510 eV", "whole_molecule": {"held_by": "no bond or hydrogen bond, going by distances", "shortest_distances_Å": {"its Hf to the face's H": 2.32}, "binding_energy_eV": {"r²SCAN+rVV10": -0.46, "rev-vdW-DF2": -0.42, "optB88-vdW": -0.57, "HSE06-D3(BJ)": -0.69, "ωB97M-V": -0.58, "spread": "0.27 eV (59%)"}, "vibrations": "calculated", "desorption": {"log10_prefactor_per_second_at_250_C": 16.2, "log10_rate_constant_per_second": {"r²SCAN+rVV10": [12.1, 12.9, "at once"], "rev-vdW-DF2": [12.5, "at once", "at once"], "optB88-vdW": [10.7, 11.8, 12.5], "HSE06-D3(BJ)": [9.2, 10.6, 11.5], "ωB97M-V": [10.5, 11.6, 12.4], "spread": [3.3, null, null]}}}, "fastest_reaction_by_r²SCAN+rVV10_at_250_C": {"equation": "Si–H* + HfCl₄ → Si–Cl* + HfHCl₃", "sort": "a swap of its Cl for the hydrogen of the face's Si–H", "lengths_at_its_top_Å": {"Si–H, parting": 1.91, "Si–Cl, forming": 2.27, "Hf–H, forming": 1.89}, "barrier_eV": {"r²SCAN+rVV10": 1.17, "rev-vdW-DF2": 1.11, "optB88-vdW": 1.16, "HSE06-D3(BJ)": 1.15, "ωB97M-V": 1.27, "spread": "0.16 eV (14%)"}, "top_eV": {"r²SCAN+rVV10": 0.71, "rev-vdW-DF2": 0.69, "optB88-vdW": 0.59, "HSE06-D3(BJ)": 0.46, "ωB97M-V": 0.69, "spread": "0.25 eV (35%)"}, "reaction_energy_with_the_by_product_in_the_gas_eV": {"r²SCAN+rVV10": 1.2, "rev-vdW-DF2": 1.11, "optB88-vdW": 1.1, "HSE06-D3(BJ)": 1.09, "ωB97M-V": 1.08, "spread": "0.12 eV (10%)"}, "desorption_barrier_of_the_by_product_eV": {"r²SCAN+rVV10": 0.69, "rev-vdW-DF2": 0.59, "optB88-vdW": 0.7, "HSE06-D3(BJ)": 0.87, "ωB97M-V": 0.74, "spread": "0.28 eV (41%)"}, "vibrations": "calculated", "log10_prefactor_per_second_at_250_C": 12.0}, "log10_rate_of_the_fastest_reaction_per_site_per_second": {"r²SCAN+rVV10": [-9.7, -7.8, -6.6], "rev-vdW-DF2": [-9.4, -7.6, -6.5], "optB88-vdW": [-8.3, -6.7, -5.6], "HSE06-D3(BJ)": [-7.8, -5.7, -4.6], "ωB97M-V": [-9.3, -7.6, -6.4], "spread": [1.9, 2.1, 2.0]}, "other_reactions": [{"equation": "Si–H* + HfCl₄ → Si–HfCl₃* + HCl", "r²SCAN+rVV10": {"top_eV": 1.24, "reaction_energy_with_the_by_product_in_the_gas_eV": 1.43}}]}, "SiO₂": {"cell": "1.45 nm², 101 atoms before the gas, 1×1 k-points and 540 eV", "whole_molecule": {"held_by": "2 bonds between its Hf and the face's O and 2 hydrogen bonds between its Cl and the face's H", "shortest_distances_Å": {"its Hf to the face's O": 2.32, "its Cl to the face's H": 2.36}, "its_most_stretched_bond": "Hf–Cl, by 6%", "bader_charge_of_the_bound_molecule_e": -0.04, "binding_energy_eV": {"r²SCAN+rVV10": -1.32, "rev-vdW-DF2": -1.03, "optB88-vdW": -1.28, "HSE06-D3(BJ)": -1.36, "ωB97M-V": -1.44, "spread": "0.41 eV (31%)"}, "vibrations": "calculated", "desorption": {"log10_prefactor_per_second_at_250_C": 17.4, "log10_rate_constant_per_second": {"r²SCAN+rVV10": [3.0, 5.7, 7.6], "rev-vdW-DF2": [6.4, 8.5, 9.9], "optB88-vdW": [3.5, 6.2, 8.0], "HSE06-D3(BJ)": [2.5, 5.4, 7.3], "ωB97M-V": [1.6, 4.6, 6.7], "spread": [4.8, 3.9, 3.2]}}}, "fastest_reaction_by_r²SCAN+rVV10_at_250_C": {"equation": "O–H* + HfCl₄ → O–HfCl₃* + HCl", "sort": "exchange of its Cl with the face's O–H", "lengths_at_its_top_Å": {"O–H, parting": 1.39, "H–Cl, forming": 1.43, "Hf–O, forming": 2.1}, "barrier_eV": {"r²SCAN+rVV10": 0.59, "rev-vdW-DF2": 0.57, "optB88-vdW": 0.59, "HSE06-D3(BJ)": 0.63, "ωB97M-V": 0.72, "spread": "0.15 eV (25%)"}, "top_eV": {"r²SCAN+rVV10": -0.73, "rev-vdW-DF2": -0.47, "optB88-vdW": -0.69, "HSE06-D3(BJ)": -0.73, "ωB97M-V": -0.72, "spread": "0.26 eV (36%)"}, "reaction_energy_with_the_by_product_in_the_gas_eV": {"r²SCAN+rVV10": -0.56, "rev-vdW-DF2": -0.43, "optB88-vdW": -0.59, "HSE06-D3(BJ)": -0.66, "ωB97M-V": -0.67, "spread": "0.24 eV (43%)"}, "desorption_barrier_of_the_by_product_eV": {"r²SCAN+rVV10": 0.5, "rev-vdW-DF2": 0.4, "optB88-vdW": 0.49, "HSE06-D3(BJ)": 0.43, "ωB97M-V": 0.49, "spread": "0.10 eV (20%)"}, "vibrations": "calculated", "log10_prefactor_per_second_at_250_C": 12.5}, "log10_rate_of_the_fastest_reaction_per_site_per_second": {"r²SCAN+rVV10": [4.2, 4.1, 4.0], "rev-vdW-DF2": [4.1, 3.7, 3.1], "optB88-vdW": [4.2, 4.1, 4.0], "HSE06-D3(BJ)": [4.2, 4.1, 4.0], "ωB97M-V": [4.1, 4.1, 4.0], "spread": [0.1, 0.4, 0.9]}}}, "inhibitor_on_the_clean_surfaces": {"H-terminated Si": {"cell": "1.18 nm², 80 atoms before the gas, 2×2 k-points and 540 eV", "whole_molecule": {"held_by": "no bond or hydrogen bond, going by distances", "shortest_distances_Å": {"its H to the face's H": 2.25}, "binding_energy_eV": {"r²SCAN+rVV10": -0.48, "rev-vdW-DF2": -0.5, "optB88-vdW": -0.71, "HSE06-D3(BJ)": -0.63, "ωB97M-V": -0.6, "spread": "0.23 eV (48%)"}, "vibrations": "calculated", "desorption": {"log10_rate_constant_per_second": {"r²SCAN+rVV10": ["at once", "at once", "at once"], "rev-vdW-DF2": ["at once", "at once", "at once"], "optB88-vdW": [10.7, 12.1, 13.0], "HSE06-D3(BJ)": [11.6, 12.8, "at once"], "ωB97M-V": [11.9, "at once", "at once"]}}}, "fastest_reaction_by_r²SCAN+rVV10_at_250_C": {"equation": "Si–H* + Si(nPr)(OMe)₃ → Si–OMe* + SiH(nPr)(OMe)₂", "sort": "a swap of its OMe for the hydrogen of the face's Si–H", "lengths_at_its_top_Å": {"Si–H, parting": 1.68, "Si–O, forming": 1.84, "Si–H, forming": 1.78}, "barrier_eV": {"r²SCAN+rVV10": 1.24, "rev-vdW-DF2": 1.25, "optB88-vdW": 1.32, "HSE06-D3(BJ)": 1.28, "ωB97M-V": 1.36, "spread": "0.12 eV (10%)"}, "top_eV": {"r²SCAN+rVV10": 0.76, "rev-vdW-DF2": 0.74, "optB88-vdW": 0.61, "HSE06-D3(BJ)": 0.65, "ωB97M-V": 0.75, "spread": "0.15 eV (20%)"}, "reaction_energy_with_the_by_product_in_the_gas_eV": {"r²SCAN+rVV10": 0.34, "rev-vdW-DF2": 0.27, "optB88-vdW": 0.24, "HSE06-D3(BJ)": 0.31, "ωB97M-V": 0.32, "spread": "0.10 eV (29%)"}, "desorption_barrier_of_the_by_product_eV": {"r²SCAN+rVV10": 0.42, "rev-vdW-DF2": 0.4, "optB88-vdW": 0.58, "HSE06-D3(BJ)": 0.51, "ωB97M-V": 0.52, "spread": "0.18 eV (43%)"}, "vibrations": "calculated", "log10_prefactor_per_second_at_250_C": 9.6}, "log10_rate_of_the_fastest_reaction_per_site_per_second": {"r²SCAN+rVV10": [-13.3, -11.4, -10.1], "rev-vdW-DF2": [-13.1, -11.2, -10.0], "optB88-vdW": [-11.5, -9.9, -8.9], "HSE06-D3(BJ)": [-12.0, -10.3, -9.2], "ωB97M-V": [-13.2, -11.3, -10.0], "spread": [1.8, 1.5, 1.2]}, "other_reactions": [{"equation": "Si(nPr)(OMe)₃ → Si(nPr)(OMe)₂* + OMe*, opening one of the face's Si–Si bonds", "r²SCAN+rVV10": {"top_eV": 1.18, "reaction_energy_eV": 0.07}, "notes_on_the_results": {"doubts": ["At 250 °C its product mostly falls back."]}}]}, "SiO₂": {"cell": "1.45 nm², 101 atoms before the gas, 1×1 k-points and 540 eV", "whole_molecule": {"held_by": "2 hydrogen bonds between its O and the face's H", "shortest_distances_Å": {"its O to the face's H": 1.68}, "bader_charge_of_the_bound_molecule_e": 0.07, "binding_energy_eV": {"r²SCAN+rVV10": -1.42, "rev-vdW-DF2": -1.36, "optB88-vdW": -1.7, "HSE06-D3(BJ)": -1.54, "ωB97M-V": -1.47, "spread": "0.34 eV (24%)"}, "vibrations": "calculated", "desorption": {"log10_prefactor_per_second_at_250_C": 20.5, "log10_rate_constant_per_second": {"r²SCAN+rVV10": [4.8, 7.8, 9.9], "rev-vdW-DF2": [5.6, 8.5, 10.4], "optB88-vdW": [1.5, 5.2, 7.6], "HSE06-D3(BJ)": [3.4, 6.7, 8.9], "ωB97M-V": [4.3, 7.4, 9.5], "spread": [4.1, 3.3, 2.8]}}}, "fastest_reaction_by_r²SCAN+rVV10_at_250_C": {"equation": "O–H* + Si(nPr)(OMe)₃ → O–Si(nPr)(OMe)₂* + MeOH", "sort": "exchange of its OMe with the face's O–H", "lengths_at_its_top_Å": {"O–H, parting": 1.36, "Si–O, parting": 1.78, "H–O, forming": 1.08, "Si–O, forming": 2.09}, "barrier_eV": {"r²SCAN+rVV10": 1.37, "rev-vdW-DF2": 1.32, "optB88-vdW": 1.45, "HSE06-D3(BJ)": 1.47, "ωB97M-V": 1.46, "spread": "0.15 eV (11%)"}, "top_eV": {"r²SCAN+rVV10": -0.06, "rev-vdW-DF2": -0.04, "optB88-vdW": -0.26, "HSE06-D3(BJ)": -0.07, "ωB97M-V": -0.01, "spread": "0.25 eV"}, "reaction_energy_with_the_by_product_in_the_gas_eV": {"r²SCAN+rVV10": -0.9, "rev-vdW-DF2": -0.85, "optB88-vdW": -1.02, "HSE06-D3(BJ)": -1.0, "ωB97M-V": -0.91, "spread": "0.17 eV (19%)"}, "desorption_barrier_of_the_by_product_eV": {"r²SCAN+rVV10": 0.4, "rev-vdW-DF2": 0.32, "optB88-vdW": 0.43, "HSE06-D3(BJ)": 0.33, "ωB97M-V": 0.39, "spread": "0.11 eV (27%)"}, "vibrations": "calculated", "log10_prefactor_per_second_at_250_C": 12.0}, "log10_rate_of_the_fastest_reaction_per_site_per_second": {"r²SCAN+rVV10": [-3.7, -3.2, -3.2], "rev-vdW-DF2": [-3.4, -3.3, -3.3], "optB88-vdW": [-4.5, -1.6, -1.6], "HSE06-D3(BJ)": [-4.8, -3.0, -3.1], "ωB97M-V": [-4.7, -3.6, -3.6], "spread": [1.4, 2.0, 2.0]}}}, "inhibitor_layers": {"H-terminated Si": {"no_layer": "No layer was built, since by r²SCAN+rVV10 the whole molecule leaves within a second even at 100 °C, and no reaction that was found would leave a lasting product within an hour at 1 kPa and up to 400 °C."}, "SiO₂": {"form": "a layer of SiC₅H₁₃O₂ from Si(nPr)(OMe)₃, held by Si–O bonds, in place of some of the face's H (Si(nPr)(OMe)₃ + H* → SiC₅H₁₃O₂* + CH₄O)", "molecules_in_the_cell": 4, "molecules_per_nm2": 2.8, "height_Å": 4.7, "bonds_to_the_face": {"Si–O": {"for_each_molecule": 1.0, "mean_Å": 1.64}}, "hydrogen_bonds": {"the face's O–H to its O": {"for_each_molecule": 0.2, "mean_Å": 1.66}}, "share_of_the_face_hidden_from_above": 0.97, "widest_opening_from_above_Å": 0.7, "widest_opening_with_one_missing_Å": 4.2, "face's_protons_left_in_the_cell": {"O–H": 2}, "energy_of_adding_the_first_eV": {"r²SCAN+rVV10": -0.97, "rev-vdW-DF2": -0.94, "optB88-vdW": -1.12, "HSE06-D3(BJ)": -1.1, "ωB97M-V": -1.0, "spread": "0.18 eV (19%)"}, "loss_by_heat": {"equation": "C₅H₁₃O₂Si* + H* → C₃H₈ + C₂H₆O₂Si*", "doubts": ["The step C₅H₁₃O₂Si* + H* → C₃H₈ + C₂H₆O₂Si* uses up a cell's 2 remaining acidic H, so by itself it can take at most 2 of its 4 molecules, and only thins the layer.", "Some of these results are doubtful; see the notes after them."], "top_eV": {"r²SCAN+rVV10": 2.6, "rev-vdW-DF2": 2.54, "optB88-vdW": 2.65, "HSE06-D3(BJ)": 2.67, "ωB97M-V": 2.79, "spread": "0.25 eV (10%)"}, "reaction_energy_with_the_by_product_in_the_gas_eV": {"r²SCAN+rVV10": -0.63, "rev-vdW-DF2": -0.66, "optB88-vdW": -0.49, "HSE06-D3(BJ)": -0.66, "ωB97M-V": -0.55, "spread": "0.17 eV (27%)"}, "vibrations": "calculated", "log10_rate_per_molecule_per_second": {"r²SCAN+rVV10": [-17.2, -11.5, -7.6], "rev-vdW-DF2": [-16.5, -10.9, -7.1], "optB88-vdW": [-17.7, -11.9, -8.0], "HSE06-D3(BJ)": [-17.9, -12.1, -8.1], "ωB97M-V": [-19.4, -13.3, -9.1], "spread": [2.9, 2.4, 2.0]}, "notes_on_the_results": {"doubts": ["A stretch of its way has no located saddle, and a higher one may lie there.", "The step C₅H₁₃O₃Si* + H* → C₅H₁₄O₃Si uses up a cell's 2 remaining acidic H, so by itself it can take at most 2 of its 4 molecules, and only thins the layer.", "The layer is crowded, in that its weakest molecule gains 0.3 eV less than a lone one in r²SCAN+rVV10. Any one molecule's loss can relieve that, so a fast loss may only thin the layer."]}}, "loss_by_H₂O": {"equation": "C₅H₁₃O₂Si* + H₂O → C₅H₁₄O₃Si + H*", "doubts": ["Some of these results are doubtful; see the notes after them."], "top_eV": {"r²SCAN+rVV10": 0.93, "rev-vdW-DF2": 0.95, "optB88-vdW": 0.96, "HSE06-D3(BJ)": 1.08, "ωB97M-V": 1.05, "spread": "0.15 eV (16%)"}, "reaction_energy_with_the_by_product_in_the_gas_eV": {"r²SCAN+rVV10": 1.01, "rev-vdW-DF2": 0.88, "optB88-vdW": 1.29, "HSE06-D3(BJ)": 1.08, "ωB97M-V": 1.17, "spread": "0.41 eV (41%)"}, "vibrations": "calculated", "log10_rate_per_molecule_per_second": {"r²SCAN+rVV10": [-9.8, -7.7, -6.3], "rev-vdW-DF2": [-10.0, -7.9, -6.5], "optB88-vdW": [-10.1, -8.0, -6.5], "HSE06-D3(BJ)": [-11.5, -9.1, -7.5], "ωB97M-V": [-11.2, -8.8, -7.3], "spread": [1.7, 1.4, 1.2]}, "notes_on_the_results": {"doubts": ["The layer is crowded, in that its weakest molecule gains 0.3 eV less than a lone one in r²SCAN+rVV10. Any one molecule's loss can relieve that, so a fast loss may only thin the layer."]}}, "notes_on_the_results": {"doubts": ["By r²SCAN+rVV10 this form wouldn't be taken up in 100 s at 100 Pa and then stay for a second, between 100 and 300 °C, so the layer may not form."]}}}, "precursor_on_a_full_layer": {"SiO₂": {"note": "These take the layer as given, though r²SCAN+rVV10 doesn't show it to stay at 150 or 250 or 350 °C.", "cell": "1.45 nm², with 181 atoms in the slab and its layer, 1×1 k-points and a cutoff of 540 eV", "whole_molecule": {"held_by": "bonding of its Hf to an inhibitor's O", "shortest_distances_Å": {"its Hf to an inhibitor's O": 2.26}, "height_of_its_Hf_above_the_undisturbed_layer's_highest_heavy_atom_Å": 0.4, "bader_charge_of_the_bound_molecule_e": -0.06, "binding_energy_eV": {"r²SCAN+rVV10": -0.94, "rev-vdW-DF2": -0.78, "optB88-vdW": -1.01, "HSE06-D3(BJ)": -0.94, "ωB97M-V": -1.05, "spread": "0.27 eV (29%)"}, "vibrations": "estimated", "desorption": {"log10_prefactor_per_second_at_250_C": 19.0, "log10_rate_constant_per_second": {"r²SCAN+rVV10": [7.6, 9.8, 11.3], "rev-vdW-DF2": [9.6, 11.4, 12.6], "optB88-vdW": [6.9, 9.2, 10.8], "HSE06-D3(BJ)": [7.7, 9.9, 11.4], "ωB97M-V": [6.3, 8.8, 10.4], "spread": [3.3, 2.6, 2.2]}}}, "fastest_reaction_by_r²SCAN+rVV10_at_250_C": {"equation": "O–H* + HfCl₄ → O–HfCl₃* + HCl", "doubts": ["Some of these results are doubtful; see the notes after them."], "sort": "exchange of its Cl with the face's O–H", "lengths_at_its_top_Å": {"O–H, parting": 1.07, "H–Cl, forming": 1.7, "Hf–O, forming": 2.22}, "barrier_eV": {"r²SCAN+rVV10": 0.96, "rev-vdW-DF2": 1.17, "optB88-vdW": 1.14, "HSE06-D3(BJ)": 1.03, "ωB97M-V": 0.85, "spread": "0.32 eV (33%)"}, "top_eV": {"r²SCAN+rVV10": 0.02, "rev-vdW-DF2": 0.4, "optB88-vdW": 0.13, "HSE06-D3(BJ)": 0.09, "ωB97M-V": -0.2, "spread": "0.60 eV"}, "reaction_energy_with_the_by_product_in_the_gas_eV": {"r²SCAN+rVV10": 0.27, "rev-vdW-DF2": 0.54, "optB88-vdW": 0.38, "HSE06-D3(BJ)": 0.27, "ωB97M-V": -0.01, "spread": "0.55 eV (204%)"}, "desorption_barrier_of_the_by_product_eV": {"r²SCAN+rVV10": 0.41, "rev-vdW-DF2": 0.32, "optB88-vdW": 0.44, "HSE06-D3(BJ)": 0.35, "ωB97M-V": 0.37, "spread": "0.12 eV (29%)"}, "vibrations": "calculated and from the clean face and estimated", "log10_prefactor_per_second_at_250_C": 13.1, "notes_on_the_results": {"doubts": ["Its saddle wasn't followed down to the reactants and the products."]}}, "log10_rate_of_the_fastest_reaction_per_site_per_second": {"r²SCAN+rVV10": [-2.4, -2.3, -2.2], "rev-vdW-DF2": [-6.9, -6.0, -5.3], "optB88-vdW": [-3.7, -3.4, -3.2], "HSE06-D3(BJ)": [-3.2, -3.0, -2.8], "ωB97M-V": [0.2, -0.2, -0.5], "spread": [7.1, 5.8, 4.8]}, "other_reactions": [{"equation": "O–[C₅H₁₃O₂Si]* + HfCl₄ → O–HfCl₃* + [C₅H₁₃O₂Si]Cl, where the inhibitor's group is in square brackets", "doubts": ["Some of these results are doubtful; see the notes after them."], "r²SCAN+rVV10": {"top_eV": 1.79, "reaction_energy_with_the_by_product_in_the_gas_eV": -0.13}, "notes_on_the_results": {"doubts": ["In the learned potential its products didn't keep the equation's bonds while they lay together on the surface, so only their energy apart is given.", "Other bonds changed too, or an inhibitor was pushed up, and the energies include that."]}}]}}, "precursor_on_a_layer_with_one_molecule_missing": {"SiO₂": {"note": "These take the layer as given, though r²SCAN+rVV10 doesn't show it to stay at 150 or 250 or 350 °C.", "cell": "1.45 nm², with 161 atoms in the slab and its layer, 1×1 k-points and a cutoff of 540 eV", "whole_molecule": {"held_by": "bonding of its Hf to the face's O", "shortest_distances_Å": {"its Hf to the face's O": 2.23}, "height_of_its_Hf_above_the_undisturbed_layer's_highest_heavy_atom_Å": -2.6, "bader_charge_of_the_bound_molecule_e": -0.07, "binding_energy_eV": {"r²SCAN+rVV10": -1.26, "rev-vdW-DF2": -1.04, "optB88-vdW": -1.33, "HSE06-D3(BJ)": -1.35, "ωB97M-V": -1.37, "spread": "0.33 eV (26%)"}, "vibrations": "estimated", "desorption": {"log10_prefactor_per_second_at_250_C": 17.6, "log10_rate_constant_per_second": {"r²SCAN+rVV10": [2.3, 5.3, 7.2], "rev-vdW-DF2": [5.0, 7.5, 9.1], "optB88-vdW": [1.5, 4.6, 6.7], "HSE06-D3(BJ)": [1.3, 4.4, 6.5], "ωB97M-V": [1.0, 4.2, 6.3], "spread": [4.0, 3.3, 2.8]}}}, "fastest_reaction_by_r²SCAN+rVV10_at_250_C": {"equation": "O–H* + HfCl₄ → O–HfCl₃* + HCl", "doubts": ["Some of these results are doubtful; see the notes after them."], "sort": "exchange of its Cl with the face's O–H", "lengths_at_its_top_Å": {"O–H, parting": 1.35, "H–Cl, forming": 1.43, "Hf–O, forming": 2.03}, "barrier_eV": {"r²SCAN+rVV10": 0.46, "rev-vdW-DF2": 0.41, "optB88-vdW": 0.43, "HSE06-D3(BJ)": 0.43, "ωB97M-V": 0.53, "spread": "0.12 eV (26%)"}, "top_eV": {"r²SCAN+rVV10": -0.81, "rev-vdW-DF2": -0.63, "optB88-vdW": -0.9, "HSE06-D3(BJ)": -0.92, "ωB97M-V": -0.84, "spread": "0.29 eV (36%)"}, "reaction_energy_with_the_by_product_in_the_gas_eV": {"r²SCAN+rVV10": -0.79, "rev-vdW-DF2": -0.67, "optB88-vdW": -0.93, "HSE06-D3(BJ)": -0.94, "ωB97M-V": -0.95, "spread": "0.28 eV (35%)"}, "desorption_barrier_of_the_by_product_eV": {"r²SCAN+rVV10": 0.34, "rev-vdW-DF2": 0.3, "optB88-vdW": 0.36, "HSE06-D3(BJ)": 0.34, "ωB97M-V": 0.31, "spread": "0.06 eV (18%)"}, "vibrations": "calculated and from the clean face and estimated", "log10_prefactor_per_second_at_250_C": 13.1, "notes_on_the_results": {"doubts": ["Its saddle wasn't followed down to the reactants and the products."]}}, "log10_rate_of_the_fastest_reaction_per_site_per_second": {"r²SCAN+rVV10": [4.2, 4.1, 4.1], "rev-vdW-DF2": [4.2, 4.1, 4.0], "optB88-vdW": [4.2, 4.1, 4.1], "HSE06-D3(BJ)": [4.2, 4.1, 4.1], "ωB97M-V": [4.2, 4.1, 4.1], "spread": [0.0, 0.0, 0.1]}, "other_reactions": [{"equation": "O–[C₅H₁₃O₂Si]* + HfCl₄ → O–HfCl₃* + [C₅H₁₃O₂Si]Cl, where the inhibitor's group is in square brackets", "doubts": ["Some of these results are doubtful; see the notes after them."], "r²SCAN+rVV10": {"top_eV": 0.8, "reaction_energy_with_the_by_product_in_the_gas_eV": -0.08}, "notes_on_the_results": {"doubts": ["Its saddle wasn't followed down to the reactants and the products."]}}]}}, "comparison": {"about": "These are calculated steps on ideal slabs, and no forecast of whether or where a film grows, even where the methods agree. A rule that we built on such steps called 22 of 50 published cases of selective deposition rightly (44%), where always saying “no selectivity” gets 25. What follows comes from the same states as the rates above. The precursor's uptake is how often an empty site gains it for at least a second. Where the bound molecule stays that long, every collision is assumed to count, less any that a calculated saddle before that state turns back. Otherwise it's the collisions times the chance of its likeliest reaction that leaves its central atom there. It has a range where a product can fall back or carry that atom off, or where the whole molecule, if it ignored its neighbours, would fill most sites but leaves within a second, as the further step that uses that state up takes a second or no time. Where r²SCAN+rVV10 has a by-product leave within that second, its calculated exit is the further step, and gives no range. By our own criterion the inhibitor stays where a lone molecule takes the layer's form within 100 s at 100 Pa, and then can't return to the gas within a second. A form that loses an H to a metal, or an acidic one to a bare metallic nitride's N or a metal's adsorbed O (whose hop to the metal is assumed), stays instead unless it's over 0.2 eV uphill in free energy, with that H adsorbed or gone as H₂ at 0.1 Pa, and always where we lack the H's energy. The layer is then taken to be complete, unless heat removes one of its molecules, or takes one over the top of a scission on a metal (other than a β hydrogen's), within a second, which may only thin it, and the precursor then has no rate. Nor has it where a form that wouldn't last crosses such a top, or loses one of two fragments other than H, sooner than it returns to the gas. Otherwise, where no form stays the surface is taken to be clean, though a few molecules may still break there, and where only another form does, whose layer wasn't calculated, the precursor has no rate. A layer is full by our own cut-off on what a further molecule gains, and a missing molecule's site is as it was before the inhibitor came. Further bonds, cross-links and reactions of a molecule's leftover ligands are left out, and only a few sorts of loss were searched. A form that has given off a by-product is assumed not to return, though on a hydroxylated oxide it might, by taking a neighbouring OH's proton.", "the_inhibitor's_fate": {"H-terminated Si": {"r²SCAN+rVV10": ["reacts too slowly to stay", "reacts too slowly to stay", "reacts too slowly to stay"], "rev-vdW-DF2": ["reacts too slowly to stay", "reacts too slowly to stay", "reacts too slowly to stay"], "optB88-vdW": ["reacts too slowly to stay", "reacts too slowly to stay", "reacts too slowly to stay"], "HSE06-D3(BJ)": ["reacts too slowly to stay", "reacts too slowly to stay", "reacts too slowly to stay"], "ωB97M-V": ["reacts too slowly to stay", "reacts too slowly to stay", "reacts too slowly to stay"]}, "SiO₂": {"r²SCAN+rVV10": ["reacts too slowly to stay", "reacts too slowly to stay", "reacts too slowly to stay"], "rev-vdW-DF2": ["reacts too slowly to stay", "reacts too slowly to stay", "reacts too slowly to stay"], "optB88-vdW": ["reacts too slowly to stay", "stays", "stays"], "HSE06-D3(BJ)": ["reacts too slowly to stay", "reacts too slowly to stay", "reacts too slowly to stay"], "ωB97M-V": ["reacts too slowly to stay", "reacts too slowly to stay", "reacts too slowly to stay"]}}, "log10_of_the_precursor's_uptake_on_H-terminated Si_over_that_on_SiO₂": {"without the inhibitor": {"r²SCAN+rVV10": ["-20.1 to -13.7", "-17.1 to -11.9", "-15.0 to -10.7"], "rev-vdW-DF2": ["-19.7 to -13.4", "-16.4 to -11.3", "-13.8 to -9.5"], "optB88-vdW": ["-18.9 to -12.3", "-16.1 to -10.8", "-14.2 to -9.7"], "HSE06-D3(BJ)": ["-16.5 to -10.7", "-14.2 to -9.5", "-12.5 to -8.6"], "ωB97M-V": ["-20.3 to -13.4", "-17.3 to -11.7", "-15.1 to -10.5"], "spread": [3.8, 3.1, 2.6]}}, "at_250_C": {"the inhibitor": "By r²SCAN+rVV10, on H-terminated Si the inhibitor reacts too slowly to stay, and on SiO₂ it reacts too slowly to stay. On SiO₂ the inhibitor would react in about 10^3.2 s, so a longer dose or a slightly lower barrier would leave some of it. By optB88-vdW, on SiO₂ it stays.", "without the inhibitor": "By r²SCAN+rVV10, on H-terminated Si the precursor is taken up by reacting (Si–H* + HfCl₄ → Si–HfCl₃* + HCl), at under 10^-10 s⁻¹, or at about 10^-8 s⁻¹ if the product of another path (Si–H* + HfCl₄ → Si–Cl* + HfHCl₃), which can fall back or desorb, is used up at once. On SiO₂ the precursor is taken up by reacting (O–H* + HfCl₄ → O–HfCl₃* + HCl), at about 10^4 s⁻¹. Its calculated uptake is at least tenfold faster on SiO₂ by all 5 methods."}}}